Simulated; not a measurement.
{"formula": "HfAuSi", "space_group": "C2/m", "property": "relaxed structure and formation energy", "method": {"name": "r²SCAN", "program": "our DFT code", "known_error": "On alloys and other crystals with few anions or none in our tests, it missed measured formation enthalpies by 0.05 eV per atom and volumes by 1.5% on average. Its competing phases and elements may have used any of our builds. Put on one zero, their energies agreed within 0.13 meV per atom in nine of ten, but about one magnetic run in fifty ended in another state."}, "notes": ["A learned potential took the relaxation's first steps, and DFT finished it. No distortion of lower symmetry was looked for, except any that an order of spins or orbitals brings, so the crystal may be unstable against one.", "The values with spin–orbit coupling rest on a further run, with no atom moved. All the others leave it out. In our tests on six compounds, our DFT code and VASP differed by 0.01 eV per atom on average in the coupling's effect on the formation energy.", "The hull is built from a list of measured and predicted phases of these elements, in the same method. Most of those were relaxed by a learned potential and then loosely by DFT, which in a few left the potential's cell as it was.", "In our tests the cohesive energies of 22 transition metals missed by 0.4 eV per atom on average, and a compound carries its elements' errors in proportion.", "The states at the Fermi level are averaged over about 0.1 eV.", "The formation energy is relative to hcp Hf, fcc Au and diamond Si."], "values": {"formation_energy_eV_per_atom": -0.597, "energy_above_hull_meV_per_atom": 12, "cohesive_energy_eV_per_atom": 5.41, "band_gap_eV": 0.0, "states_at_fermi_level_per_eV_per_atom": 0.34, "unenhanced_sommerfeld_coefficient_mJ_per_K2_per_mol_of_atoms": 0.8, "density_g_per_cm3": 13.15, "volume_Å3_per_atom": 16.99, "magnetic_order": "none", "formation_energy_with_spin_orbit_eV_per_atom": -0.617, "band_gap_with_spin_orbit_eV": 0.0, "states_at_fermi_level_with_spin_orbit_per_eV_per_atom": 0.34, "dimensions_of_bonding": 3, "is_polar": false, "nearest_neighbours_Å": {"Si–Si": 2.35, "Au–Si": 2.51, "Hf–Si": 2.76}, "neighbours": {"Hf": "5 Si (2 at 2.76, 1 at 2.77 and 2 at 2.88 Å), 6 Au (4 at 3.04, 1 at 3.12 and 1 at 3.25 Å) and 4 Hf (1 at 3.29, 2 at 3.40 and 1 at 3.72 Å)", "Au": "3 Si (2 at 2.51 and 1 at 2.58 Å), 3 Au (1 at 2.77 and 2 at 3.12 Å) and 6 Hf (4 at 3.04, 1 at 3.12 and 1 at 3.25 Å)", "Si": "1 Si at 2.35 Å, 3 Au (2 at 2.51 and 1 at 2.58 Å) and 5 Hf (2 at 2.76, 1 at 2.77 and 2 at 2.88 Å)"}, "lowest_mixture_of_other_formulas": [{"formula": "HfSi", "space_group": "Pnma", "share_of_atoms": 0.5, "formation_energy_eV_per_atom": -0.857, "structure_is_from": "the Materials Project"}, {"formula": "HfAu4", "space_group": "Pnma", "share_of_atoms": 0.417, "formation_energy_eV_per_atom": -0.433, "structure_is_by_analogy": true}, {"formula": "Si", "share_of_atoms": 0.083}], "energy_above_that_mixture_meV_per_atom": 12}, "structure": {"cell": {"a": 9.755, "b": 3.93, "c": 6.616, "beta": 126.49}, "sites": [["Hf", "4i", 0.0732, 0, 0.3313], ["Au", "4i", 0.3317, 0, 0.9165], ["Si", "4i", 0.3555, 0, 0.3267]], "relaxed_in": "r²SCAN", "before_relaxation": {"source": "a calculated one from the Open Quantum Materials Database", "space_group": "C2/m", "cell": {"a": 9.791, "b": 3.951, "c": 6.652, "beta": 126.3}, "sites": [["Hf", "4i", 0.0728, 0, 0.3313], ["Au", "4i", 0.3317, 0, 0.9169], ["Si", "4i", 0.3557, 0, 0.3289]]}}, "notes_on_the_results": {"notes": ["Another structure of this formula, one built by analogy with a form of HfCuSi, in space group Pnma, lies 21 meV per atom above the crystal.", "No lower state came from starting with parallel spins."]}, "run_times": {"relaxation_and_ground_state": ["The learned potential PET-MAD, first guess at the structure, which DFT may not use (6 atoms): 12 s on 4 vCPUs (AMD EPYC).", "Our DFT code, r²SCAN single point, 5 runs (6 atoms): from 11 s (96 k-points, spin-polarised) to 36 s (980 k-points) on 4 vCPUs (AMD EPYC), summing to 1.7 min.", "Our DFT code, r²SCAN relaxation (6 atoms, 400 k-points, 6 steps): 10 s on 16 vCPUs (AMD EPYC).", "Our DFT code, r²SCAN single point with band energies (6 atoms, 400 k-points, bands at 596 k-points): 10 s on 16 vCPUs (AMD EPYC).", "Our DFT code, r²SCAN single point with density of states (6 atoms, 240 k-points, 1,920-point k-mesh for the density of states): 10 s on 16 vCPUs (AMD EPYC).", "Our DFT code, r²SCAN+SOC single point with density of states (6 atoms, 240 k-points, 1,920-point k-mesh for the density of states): 28 s on 16 vCPUs (AMD EPYC).", "Together these used 23 vCPU-minutes."]}}